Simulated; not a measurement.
{"formula": "NbMo4Cr", "space_group": "P4/mmm", "property": "relaxed structure and formation energy", "method": {"name": "r²SCAN", "program": "our DFT code", "known_error": "On magnetic metals in our tests, it missed measured formation enthalpies by 0.08 eV per atom and volumes by 2% on average. Its competing phases and elements may have used any of our builds. Put on one zero, their energies agreed within 0.13 meV per atom in nine of ten, but about one magnetic run in fifty ended in another state."}, "notes": ["A learned potential took the relaxation's first steps, and DFT finished it. No distortion of lower symmetry was looked for, except any that an order of spins or orbitals brings, so the crystal may be unstable against one.", "The hull is built from a list of measured and predicted phases of these elements, in the same method. Most of those were relaxed by a learned potential and then loosely by DFT, which in a few left the potential's cell as it was.", "In our tests the cohesive energies of 22 transition metals missed by 0.4 eV per atom on average, and a compound carries its elements' errors in proportion.", "The states at the Fermi level are averaged over about 0.1 eV.", "A label such as Mo1 counts that element's sites, in the structure's order.", "The formation energy is relative to bcc Nb, bcc Mo and antiferromagnetic bcc Cr.", "Our list of phases has no other structure of this formula, so none was compared.", "r²SCAN puts the magnetic metals Cr, Fe and Co too low in energy beside many of their compounds, so one that has been made can seem unstable, most of all where that element is among its competing phases. In our tests, the formation energies of CoSb, Co₂P, Zr₂Co, HfCo₂, FeGe, FeSi and Cr₃Si lay about 0.1 to 0.2 eV per atom above measured ones, but those of Pt's alloys with Cr or Fe (CrPt₃, FePt, FePt₃ and Fe₃Pt) lay about as far below.", "r²SCAN can give a metal moments that are too large, or that the real one lacks, and can choose the wrong order."], "caution": "Some of these results are doubtful; see the notes after them.", "structure": {"cell": {"a": 3.138, "c": 9.406}, "sites": [["Nb", "1a", 0, 0, 0], ["Mo", "2g", 0, 0, 0.3395], ["Mo", "2h", 0.5, 0.5, 0.1765], ["Cr", "1d", 0.5, 0.5, 0.5]], "relaxed_in": "r²SCAN", "before_relaxation": {"source": "a calculated one from the Alexandria database", "space_group": "P4/mmm", "cell": {"a": 3.139, "c": 9.494}, "sites": [["Nb", "1a", 0, 0, 0], ["Mo", "2g", 0, 0, 0.3422], ["Mo", "2h", 0.5, 0.5, 0.1765], ["Cr", "1d", 0.5, 0.5, 0.5]]}}, "values": {"formation_energy_eV_per_atom": 0.036, "energy_above_hull_meV_per_atom": 97, "cohesive_energy_eV_per_atom": 5.37, "band_gap_eV": 0.0, "states_at_fermi_level_per_eV_per_atom": 0.43, "unenhanced_sommerfeld_coefficient_mJ_per_K2_per_mol_of_atoms": 1.01, "density_g_per_cm3": 9.48, "volume_Å3_per_atom": 15.43, "magnetic_order": "ferromagnetic", "kind_of_order_is_decided_in_this_method": false, "net_moment_μB_per_formula_unit": 0.69, "dimensions_of_bonding": 3, "is_polar": false, "nearest_neighbours_Å": {"Mo–Cr": 2.68, "Mo–Mo": 2.7, "Nb–Mo": 2.77}, "neighbours": {"Nb": "10 Mo (8 at 2.77 and 2 at 3.19 Å) and 4 Nb at 3.14 Å", "Mo1": "4 Cr at 2.68 Å, 9 Mo (4 at 2.70, 1 at 3.02 and 4 at 3.14 Å) and 1 Nb at 3.19 Å", "Mo2": "9 Mo (4 at 2.70, 4 at 3.14 and 1 at 3.32 Å), 4 Nb at 2.77 Å and 1 Cr at 3.04 Å", "Cr": "10 Mo (8 at 2.68 and 2 at 3.04 Å) and 4 Cr at 3.14 Å"}, "lowest_mixture_of_other_formulas": [{"formula": "NbMo3", "space_group": "Fm-3m", "share_of_atoms": 0.5, "formation_energy_eV_per_atom": -0.089, "structure_is_from": "OQMD"}, {"formula": "NbMo7", "space_group": "P4/mmm", "share_of_atoms": 0.333, "formation_energy_eV_per_atom": -0.048, "structure_is_from": "OQMD"}, {"formula": "Cr", "share_of_atoms": 0.167}], "energy_above_that_mixture_meV_per_atom": 97}, "repeats": [{"of": "relaxation and ground state", "report": ["VASP relaxed NbMo₄Cr again in r²SCAN, from our DFT code's structure but with its own starting spins, with VASP's own PAW files and energies of the elements. Our DFT code's values are in brackets.", "It has space group P4/mmm, with a = 3.137 Å (3.138 Å), c = 9.411 Å (9.406 Å), and no atom shifted by more than 0.002 Å within the cell.", "Formation energy: 0.031 eV per atom (0.036).", "Volume: 15.44 Å³ per atom (15.43).", "Gap: 0.00 eV (0.00).", "Net moment: 0.61 μB per formula unit (0.69).", "Largest site moment: 1.24 μB (1.31).", "Magnetism: ferromagnetic, with a net moment of 0.61 μB per formula unit (μ₀M = 0.077 T). The moments within atomic spheres, whose radii are about 0.4 of each atom's shortest bond and so grow with it, are Nb −0.07, Mo1 −0.40, Mo2 0.19, Cr 1.24 μB. The opposed moments on Mo are too small to count in the order's name, and over 0.5 μB they would make it ferrimagnetic.", "This is the lowest state found from 14 collinear starts. On the structure relaxed from parallel spins, rougher runs with fewer k-points give the states these energies in meV per Cr, by the share of Cr–Cr pairs that are opposed: parallel, 0; none at 3.14 Å and all at 9.42 Å, +1.4; no moments, +41; 1/4 at 3.14 Å and none at 9.42 Å (0.3 μB on Cr), +41. With each relaxed and with the full k-points, the best other state lies 10.2 meV per Cr higher."], "run_times": {"this_calculation": ["The learned potential PET-OMat, finite-difference Hessian to precondition DFT's relaxation, 8 runs: from 8 s (6 atoms) to 10 s (24 atoms) on 4 vCPUs, summing to 71 s."]}}], "notes_on_the_results": {"notes": ["The magnetic order is undecided, since the lowest states are too close to rank with confidence."]}, "run_times": {"relaxation_and_ground_state": ["The learned potential PET-OMat, first guess at the structure, which DFT may not use (6 atoms): 9 s on 4 vCPUs (Intel Xeon).", "Our DFT code, r²SCAN single point, 13 runs: from 6 s (6 atoms, 100 k-points, spin-polarised) to 32 s (12 atoms, 144 k-points, spin-polarised, light settings) on 4 vCPUs, summing to 3.2 min.", "Our DFT code, r²SCAN single point, 2 runs (24 atoms, spin-polarised): 14 s (121 k-points, light settings) and 44 s (242 k-points) on 16 vCPUs (AMD EPYC).", "Our DFT code, r²SCAN relaxation, 5 runs: from 9 s (6 atoms, 392 k-points, spin-polarised, 6 steps) to 67 s (24 atoms, 242 k-points, spin-polarised, 5 steps) on 16 vCPUs (AMD EPYC), summing to 1.9 min.", "Our DFT code, r²SCAN relaxation (6 atoms, 392 k-points, 6 steps): 14 s on 4 vCPUs (AMD EPYC).", "Our DFT code, r²SCAN single point, 6 runs (spin-polarised, light settings): from 25 s (6 atoms, 288 k-points) to 3.4 min (12 atoms, 192 k-points) on 4 vCPUs, summing to 8.2 min.", "Our DFT code, r²SCAN single point (24 atoms, 96 k-points, spin-polarised, light settings): 70 s on 16 vCPUs (AMD EPYC).", "Our DFT code, r²SCAN single point with band energies (6 atoms, 968 k-points, bands at 234 k-points, spin-polarised): 14 s on 16 vCPUs (AMD EPYC).", "Together these used 1.9 vCPU-hours."]}}